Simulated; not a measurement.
{"formula": "Sc3Zn3N", "space_group": "Fd-3m", "property": "optical response and colour of a metal", "method": {"name": "r²SCAN", "program": "dft", "known_error": "In our tests on 21 metals, its reflectance near 633 nm missed the measured one by 4 percentage points in the median, but by 19 to 28 in copper, TiN and AuAl₂, and in an earlier test by 38 in VN."}, "notes": ["The spectrum is that of independent particles, without local fields or spin–orbit coupling. The free electrons' damping isn't calculated, but taken as 0.1 eV. The transitions between bands are smeared by 0.1 eV, and their lifetimes, which would smooth peaks and dips, are left out.", "A reflectance is a flat surface's at normal incidence, and the colour is that of its mirror reflection in daylight. They and ε are means over polarisations. The film is free-standing and has that mean ε, and the sunlight is AM1.5G. The sphere is far smaller than the wavelength, and a value for a range is a mean over photon energy. The dip is the lowest clear local minimum from 390 to 750 nm, and its place is only rough.", "The lowest plasmon is taken as the first energy at which ε₁ rises through zero with an ε₂ under 2, or under 5 if that zero is sharp. The strongest peak of energy loss can lie far higher. Over 8 eV ε₁ often grazes zero, so the plasmon can be many eV wide, and another zero could have counted. Its energy hasn't been tested against measurement."], "values": {"unscreened_plasma_energy_of_free_electrons_eV": 1.67, "lowest_plasmon_eV": 13.26, "interband_onset_eV": null, "reflectance_percent": {"450 nm": 42, "550 nm": 46, "633 nm": 55, "650 nm": 57}, "permittivity_at_633_nm": {"ε1": -4.1, "ε2": 15}, "dip_in_reflectance": {"wavelength_nm": 420, "reflectance_percent": 36}, "interband_ε2": {"0.5 eV": 33, "0.75 eV": 37, "1 eV": 29, "1.25 eV": 35, "1.5 eV": 28, "2 eV": 14, "3 eV": 9.5, "5 eV": 12}, "plasmonic_quality_−ε1/ε2_at_633_nm": 0.27, "colour_CIELAB": {"L*": 74, "a*": 5, "b*": 7, "C*": 9}, "sunlight_absorbed_by_an_opaque_piece_percent": 47, "daylight_through_a_10_nm_film_percent": 35, "absorption_of_a_small_sphere_in_water_um2_per_um3": {"400 to 700 nm": 20, "700 to 1350 nm": 4.7}, "mean_interband_ε2_from_800_to_2500_nm": 33}, "structure": {"origin_choice": 2, "cell": {"a": 11.995}, "sites": [["Sc", "48f", 0.4385, 0.125, 0.125], ["Zn", "16c", 0, 0, 0], ["Zn", "32e", 0.2047, 0.2047, 0.2047], ["N", "16d", 0.5, 0.5, 0.5]], "relaxed_in": "r²SCAN", "starting_structure": "a calculated one from the Alexandria database"}, "ground_state": {"method": "r²SCAN", "program": "dft", "energy_above_hull_meV_per_atom": 0, "magnetic_order": "none"}, "notes_on_the_results": {"notes": ["The mean ε₁ first rises through zero at 0.45 eV, but with an ε₂ of 41 that is too damped to count as a plasmon. The lowest zero that is sharp, or has little loss, is the plasmon at 13.26 eV.", "Up to 8 eV, the mean ε₂ of the transitions between bands has local peaks of 13 at 3.4 eV and 12 at 5.0 eV. It is already over 1 at 0.3 eV, the lowest energy that is looked at, so no onset is given. A clear window, in which it stays under 1 just above the plasmon, is looked for only where the plasmon lies under 5 eV.", "Between 0.5 and 5 eV, a small sphere of it in water absorbs with its most prominent peak at 3.76 eV, where its cross-section for each volume is 38 μm² per μm³ and ε is 0.67 + 8.4i. The sphere's plasmon needs ε₁ near −3.5 and a small ε₂."]}, "run_times": {"this_property": ["r²SCAN single point with independent-particle optics (28 atoms, 5×5×5 k-mesh, 190 empty bands): 9.0 min on 16 vCPUs (AMD EPYC)."]}}